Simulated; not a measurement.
{"formula": "MnGa2S4", "space_group": "I-4", "property": "lattice thermal conductivity", "of": {"temperature_K": 600}, "method": {"name": "the phonons' Boltzmann equation with three-phonon, four-phonon and isotope scattering but none by spins, and wave-like tunnelling between branches, on forces from r²SCAN", "program": "The DFT code, phono3py 4.13 and FourPhonon 1.3, with our own scripts for the force constants", "known_error": "In our test of r²SCAN near 300 K on 44 crystals that are bonded in three dimensions, it lay typically 13% above single crystals' measured values and 50% above polycrystals', and one in ten was off by a factor of 2. None of those was a metal or a magnet, or held hydrogen."}, "notes": ["The crystal is taken as perfectly ordered, and any mixing of its elements on one kind of site, as in a solid solution, would usually lower the conductivity, and greatly if their masses differ widely.", "The conductivity is a mean over directions, for the perfect lattice as it is at 0 K, whether or not that survives to this temperature.", "The force constants were fitted to the forces in 100 randomly displaced supercells, with Born charges found by perturbation theory with PBEsol+U, on the crystal as relaxed in that, with a U of 3.9 eV on Mn.", "The strongest bonds set the cubic forces' share, which says little of a loosely held atom.", "The carriers' medians are weighted by the heat that each mode carries, and that of the free path needn't be the product of the other two. These medians follow whichever modes still carry the heat, so more scattering can raise them.", "Branches are counted from the lowest at each wavevector.", "The phonons' mesh has 1,694 wavevectors, and a listed mode's share of the heat is that of all its equivalent wavevectors together. The modes nearest Γ also stand for the longer waves that the mesh misses, so their shares, and those of the lowest frequencies, depend on the mesh. The four-phonon rates are sampled at random, so the lifetime and share of a mode that is scattered mostly that way can be far off.", "Tunnelling between branches is in the conductivity, and is left out of the shares of the heat and of the medians.", "The grains' walls are taken to scatter every phonon. The values by axis within one grain have the bulk crystal's tunnelling.", "An element's sites are numbered in the order in which the structure lists them.", "The heat capacity and the diffusivity too are the vibrations' alone.", "Wavevectors q are in the reciprocal axes of the conventional cell.", "The remaining notes are on the crystal's structure and ground state.", "r²SCAN can choose the wrong magnetic order, or give one to a crystal that really has none."], "caution": "The crystal's structure or ground state is in some doubt; see the notes after the results.", "structure": {"cell": {"a": 5.457, "c": 10.281}, "sites": [["Mn", "2a", 0, 0, 0], ["Ga", "2b", 0, 0, 0.5], ["Ga", "2c", 0, 0.5, 0.25], ["S", "8g", 0.2394, 0.24, 0.369]], "relaxed_in": "r²SCAN", "starting_structure": "a calculated one from the Materials Project"}, "values": {"conductivity_W_per_m_K": 5.2, "conductivity_by_axis_W_per_m_K": {"a": 4.5, "b": 4.5, "c": 6.5}, "isotopically_pure_conductivity_W_per_m_K": 5.2, "conductivity_in_100_nm_grains_W_per_m_K": 3.2, "conductivity_by_axis_within_one_100_nm_grain_W_per_m_K": {"a": 2.7, "b": 2.7, "c": 4.0}, "frequency_below_which_heat_is_carried_in_100_nm_grains_cm-1": {"50%": 58, "90%": 96}, "percent_of_heat_by_the_lowest_three_branches_in_100_nm_grains": 88, "lattice_thermal_diffusivity_mm2_per_s": 2.8, "isochoric_heat_capacity_MJ_per_m3_K": 1.84, "heat_carriers": {"median_free_path_nm": 54, "median_speed_km_per_s": 2.7, "median_lifetime_ps": 18, "percent_of_heat_capacity_that_carries_half_the_heat": 1.0}, "frequency_below_which_heat_is_carried_cm-1": {"50%": 48, "90%": 83}, "percent_of_heat_by_frequency_cm-1": {"0 to 20": 9, "20 to 40": 30, "40 to 60": 29, "60 to 80": 20, "80 to 100": 7, "100 to 120": 2, "over 120": 3}, "percent_of_heat_by_branch": {"1": 33, "2": 29, "3": 31, "4": 2, "5": 1, "6": 1, "7 to 21": 3}, "modes_that_carry_the_most_heat": [{"branch": 3, "at": "q = (1/11, 0, 1/7)", "equivalent_wavevectors": 8, "frequency_cm-1": 35, "speed_km_per_s": 4.7, "lifetime_ps": 40, "percent_of_heat": 3.6}, {"branch": 3, "at": "q = (1/11, 0, 0)", "equivalent_wavevectors": 4, "frequency_cm-1": 23, "speed_km_per_s": 4.1, "lifetime_ps": 78, "percent_of_heat": 3.4}, {"branch": 1, "at": "q = (1/11, 0, 0)", "equivalent_wavevectors": 4, "frequency_cm-1": 15, "speed_km_per_s": 2.8, "lifetime_ps": 130, "percent_of_heat": 2.5}, {"branch": 3, "at": "q = (0, 0, 1/7)", "equivalent_wavevectors": 2, "frequency_cm-1": 20, "speed_km_per_s": 4.4, "lifetime_ps": 110, "percent_of_heat": 2.1}, {"branch": 2, "at": "q = (1/11, 0, 0)", "equivalent_wavevectors": 4, "frequency_cm-1": 17, "speed_km_per_s": 3.0, "lifetime_ps": 85, "percent_of_heat": 2.0}, {"branch": 2, "at": "q = (1/11, 0, 1/7)", "equivalent_wavevectors": 8, "frequency_cm-1": 23, "speed_km_per_s": 3.1, "lifetime_ps": 46, "percent_of_heat": 1.8}, {"branch": 1, "at": "q = (1/11, 0, 1/7)", "equivalent_wavevectors": 8, "frequency_cm-1": 14, "speed_km_per_s": 2.1, "lifetime_ps": 110, "percent_of_heat": 1.8}, {"branch": 3, "at": "q = (1/11, 1/11, 1/7)", "equivalent_wavevectors": 8, "frequency_cm-1": 46, "speed_km_per_s": 4.7, "lifetime_ps": 21, "percent_of_heat": 1.7}], "heat_capacity_weighted_anharmonic_linewidth_percent_of_frequency": 2.2, "cubic_forces_at_classical_thermal_displacements_percent_of_harmonic": 26, "four_phonon_percent_of_heat_carrying_phonons_scattering": 17, "tunnelling_percent_of_conductivity": 2}, "ground_state": {"method": "r²SCAN", "program": "dft", "energy_above_hull_meV_per_atom": 0, "magnetic_order": "antiferromagnetic"}, "notes_on_the_results": {"notes": ["The forces are those of the antiferromagnetic state that was calculated, at 0 K. Its spins then have less symmetry than the crystal, so the fit averages the force constants over their domains, and misses the harmonic forces by 0.8%. Heat that the spins carry is left out, and so is their scattering of phonons. That scattering would lower the lattice's part, above all where the spins are disordered. In our test at 300 K, MnF₂, MnO and MnTe, and NiO and Fe₂O₃ with a U, came out at 0.7 to 1.4 times their measured conductivities, but Cr₂O₃ at 3.4 times.", "The conductivity would be 21% higher without four-phonon scattering, and unchanged in the relaxation-time approximation.", "Our own correction for the longest sound waves, which phono3py's mesh samples poorly, gives 10% of the conductivity.", "Tunnelling isn't calculated again for the mean values without four-phonon scattering, with one isotope of each element and in grains, but is held at 0.13 W/(m K).", "By the fitted force constants, the lowest optical mode at Γ is 106 cm⁻¹, moving the atoms mostly perpendicular to c, with 43% of its kinetic energy on S, 33% on Mn and 25% on Ga (20% on Ga2); and the lowest mode of the waves that double the cell, at q = (1/2, 0, 1/2), is 53 cm⁻¹, with 47% of its kinetic energy on Ga (27% on Ga2 and 20% on Ga1), 34% on S and 20% on Mn.", "A separate calculation of its harmonic spectrum, by frozen waves, found no imaginary mode at its own wavevectors.", "The remaining notes are on the crystal's structure and ground state.", "Without a U, the gap in r²SCAN of a compound with moments on an open d shell can be several times too narrow."]}, "run_times": {"this_property": ["Drawing of randomly displaced supercells: 1 s on 4 vCPUs (AMD EPYC).", "r²SCAN single point, 104 runs (spin-polarised): from 13 s (42 atoms, 2×2×2 k-mesh) to 73 s (42 atoms, 3×3×3 k-mesh) on 16 vCPUs, summing to 50 min.", "PBEsol+U single point (14 atoms, 32 k-points, spin-polarised): 23 s on 4 vCPUs (AMD EPYC).", "PBEsol+U single point (14 atoms, 140 k-points, spin-polarised): 16 s on 16 vCPUs (AMD EPYC).", "PBEsol+U relaxation (14 atoms, 32 k-points, spin-polarised, 6 steps): 14 s on 16 vCPUs (AMD EPYC).", "PBEsol+U single point with band energies, 2 runs (14 atoms, 140 k-points, spin-polarised): 21 s (bands at 14 k-points) and 30 s (bands at 100 k-points) on 16 vCPUs.", "PBEsol+U DFPT permittivity and Born charges with their ground state (14 atoms, 60 k-points, 576-point k-mesh for the field's response in a reduced basis, spin-polarised): 11 min on 32 vCPUs (AMD EPYC).", "phono3py and FourPhonon, phonon Boltzmann transport with three-phonon scattering and randomly sampled four-phonon processes, after a fit of force constants to given forces (7 atoms, 1,694 three-phonon q-points): 5.3 min on 16 vCPUs (AMD EPYC).", "Together these used 21 vCPU-hours."]}}